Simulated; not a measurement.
{"formula": "Sr2GaAsSe5", "space_group": "Cmc2_1", "property": "surface energy and band edges", "of": {"face": "(1 0 0)", "termination": "Sr2GaAsSe5, with Sr2GaAsSe5 at 2.02 Å beneath it as cut"}, "method": {"name": "r²SCAN+rVV10 on a slab, with HSE06 for the band edges that are marked so", "program": "dft", "known_error": "In our tests on ten faces, ionisation energies were on average 0.4 eV off in HSE06 and 0.8 in r²SCAN, and up to 1.1 and 1.7 too low (MgO), and seven faces' affinities 0.3 and 0.4 eV off on average, and up to 0.9 and 1.2; the surface energy is untested."}, "notes": ["The cut breaks 10.5 Sr–Se (3.08 to 3.38 Å), 3.5 As–Se (2.67 to 2.83 Å) and 1.8 Ga–Se (2.45 Å) bonds per nm², for the two new faces together.", "The slab is bare and stoichiometric. A learned potential (PET-OMat) chose its cut and starting positions, from which r²SCAN+rVV10 relaxed it, with its middle held. A reconstruction may have been missed.", "The remaining notes are on the crystal's structure and ground state.", "The gap in r²SCAN+rVV10 is typically 20 to 30% too narrow, by our tests."], "caution": "Some of these results are doubtful; see the notes after them.", "structure": {"cell": {"a": 4.032, "b": 18.259, "c": 12.515}, "sites": [["Sr", "4a", 0, 0.1116, 0], ["Sr", "4a", 0, 0.1283, 0.378], ["Ga", "4a", 0, 0.4358, 0.2418], ["As", "4a", 0, 0.2183, 0.661], ["Se", "4a", 0, 0.0453, 0.6333], ["Se", "4a", 0, 0.2804, 0.0209], ["Se", "4a", 0, 0.3115, 0.3142], ["Se", "4a", 0, 0.3507, 0.6861], ["Se", "4a", 0, 0.4981, 0.905]], "relaxed_in": "r²SCAN+rVV10", "starting_structure": "a calculated one from the Alexandria database", "slab": {"atoms": 162, "thickness_A": 18.1, "surface_cell": {"a": 12.51, "b": 18.26, "gamma": 90.0}}}, "values": {"surface_energy_J_per_m2": 0.67, "ionisation_energy_eV": 4.75, "electron_affinity_eV": 3.41, "ionisation_energy_hse06_eV": 4.9, "electron_affinity_hse06_eV": 3.21, "gap_at_face_eV": 1.34, "tensile_surface_stress_averaged_over_directions_N_per_m": 0.0, "outer_atoms_move_out_from_slab_middle_A": {"Se": {"least": -0.03, "greatest": 0.25}, "Sr": -0.15, "As": -0.36, "Ga": -0.42}}, "ground_state": {"method": "r²SCAN+rVV10", "program": "dft", "energy_above_hull_meV_per_atom": 16, "magnetic_order": "none"}, "notes_on_the_results": {"notes": ["The surface stress isn't converged with thickness: a thinner slab gives 0.2 N/m.", "Another cut of this face, which the learned potential puts about as low or lower, wasn't calculated to the end or failed a check."]}, "run_times": {"this_property": ["The learned potential PET-OMat, first guess at the structure, which DFT may not use (18 atoms): 12 s on 4 vCPUs (AMD EPYC).", "The learned potential PET-OMat, screening and relaxations of candidate slabs, 3 runs (at most 128 atoms): from 90 s (1 face) to 10 min (14 faces) on 16 vCPUs (AMD EPYC), summing to 13 min.", "r²SCAN+rVV10 relaxation in a fixed cell, 10 runs (cell with vacuum): from 73 s (36 atoms, 8 k-points, 7 steps) to 7.8 min (162 atoms, 2 k-points, 10 steps) on 16 vCPUs (Intel Xeon), summing to 35 min.", "r²SCAN+rVV10 single point, 14 runs: from 25 s (18 atoms, 84 k-points) to 6.5 min (162 atoms, 4 k-points, cell with vacuum) on 16 vCPUs, summing to 29 min.", "r²SCAN+rVV10 single point, 2 runs (18 atoms): 45 s (32 k-points) and 50 s (48 k-points) on 4 vCPUs (Intel Xeon).", "r²SCAN+rVV10 single point with band energies, 5 runs (cell with vacuum): from 3.5 min (54 atoms, 21 k-points, bands at 21 k-points) to 20 min (162 atoms, 4 k-points, bands at 9 k-points) on 16 vCPUs, summing to 46 min.", "r²SCAN+rVV10 single point with band energies, 2 runs (18 atoms, bands at 1 k-point): 38 s (20 k-points) and 64 s (60 k-points) on 4 vCPUs (Intel Xeon).", "HSE06 single point with band energies (18 atoms, 60 k-points, bands at 2 k-points): 38 s on 32 vCPUs (AMD EPYC).", "HSE06 single point, 3 runs (cell with vacuum): from 3.8 min (36 atoms, 8 k-points) to 5.1 min (108 atoms, 1 k-point) on 16 vCPUs (Intel Xeon), summing to 14 min.", "Together these used 37 vCPU-hours.", "These runs were for 5 cuts of its faces together."]}}